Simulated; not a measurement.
{"formula": "CaY3Rh4", "space_group": "P4/mmm", "property": "orbital make-up of the electronic states", "method": {"name": "r²SCAN, with Löwdin's projections of the states", "program": "our DFT code", "known_error": "In our tests on 61 crystals, our DFT code and VASP agreed within 0.05 eV on a centre and 1 point on a share nine times in ten, but another choice of orbitals often changes a share by 10 to 60% of itself, and typically moves a centre by 0.1 eV, or by 0.3 for an early metal's d and 0.7 for a metal's p."}, "notes": ["Our DFT code projects the states on free atoms' orbitals, made orthogonal by Löwdin's method, and our own script averages over energy, so counts and shares are approximate.", "A shell's centre is the mean energy of the middle 80% of its filled states, over all its element's atoms, and its marks are the means around their 10% and 90% points. Its count includes its share of the bonds, so a formally empty shell has one too.", "Energies are from the Fermi level, and states are counted down to −12 eV, or −17 for Y 4d. A shell may have gaps between its marks, so its centre is a mean and needn't be a level. Weight in a distant band can pull a mark far out, and the centre too.", "Densities of states are of both spins, and are converged to about 5%, except beside narrow peaks and in dips. Those at the Fermi level are averaged over about 0.1 eV, so beside a steep edge they take in its tail.", "The rest of the states lies in shells that aren't named, such as most elements' outer s, or in no orbital, as between the atoms. Most metals' empty p shells aren't projected on, so their neighbours' counts and shares take in part of that weight.", "The empty d shell of Ca is projected on for the shares, and not for the counts.", "The d shells of Ca and Y are wide enough to take in part of the neighbours' states, so their weight in the filled states and at the Fermi level can be too high."], "values": {"filled_shells": {"Y 4d": {"electrons_per_atom": 2.0, "centre_eV": -2.36, "lower_mark_eV": -3.5, "upper_mark_eV": -0.6}, "Rh 4d": {"electrons_per_atom": 8.5, "centre_eV": -2.2, "lower_mark_eV": -3.2, "upper_mark_eV": -1.3}}, "states_at_the_fermi_level_per_eV_per_atom": 0.38, "mean_states_per_eV_per_atom_in_ranges_from_the_fermi_level": {"−1.5 to 0 eV": 0.7, "−0.3 to 0 eV": 0.38, "0 to 0.3 eV": 0.35, "0 to 1.5 eV": 0.49}, "shares_at_the_fermi_level_percent": {"Rh 4d": 39, "Y 4d": 32, "Ca 3d": 5, "the rest": 24}, "states_at_the_fermi_level_per_eV_per_atom_of_its_element": {"Ca 3d": 0.16, "Y 4d": 0.33, "Rh 4d": 0.3}}, "structure": {"cell": {"a": 4.816, "c": 6.825}, "sites": [["Ca", "1a", 0, 0, 0], ["Y", "1b", 0, 0, 0.5], ["Y", "1c", 0.5, 0.5, 0], ["Y", "1d", 0.5, 0.5, 0.5], ["Rh", "4i", 0, 0.5, 0.2567]], "relaxed_in": "r²SCAN", "starting_structure": "a calculated one from the Alexandria database"}, "ground_state": {"method": "r²SCAN", "program": "our DFT code", "energy_above_hull_meV_per_atom": 5, "magnetic_order": "none"}, "notes_on_the_results": {"notes": ["Within 1.5 eV of the Fermi level the density of states, per eV and atom and averaged over about 0.1 eV, is highest (1.98) at the lower end of that range. Within 1.5 eV of the Fermi level it is lowest (0.31) at +0.25 eV."]}, "run_times": {"this_property": ["Our DFT code, r²SCAN single point with density of states, 2 runs (8 atoms, 320 k-points, 1,960-point k-mesh for the density of states): 16 to 22 s each on 16 vCPUs (AMD EPYC).", "Of these, the runs added for the analysis of the shells (methods run: r²SCAN) used 4.3 vCPU-minutes.", "Of these, the runs added for the analysis of the Fermi level (methods run: r²SCAN) used 5.9 vCPU-minutes.", "A calculation may also rest on runs that weren't added for it."]}}